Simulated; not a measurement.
{"title": "A matched pair for the selective deposition of Ru: Ru(EtCp)₂, with no inhibitor, on O-covered Ru and on SiOCH", "precursor": "Ru(EtCp)₂ [bis(ethylcyclopentadienyl)ruthenium]", "co-reactant": "H₂ [hydrogen]", "series": ["Selective deposition: Ru(EtCp)₂ [bis(ethylcyclopentadienyl)ruthenium], with no inhibitor, on two surfaces. The first is each member in turn, and the second is methylated amorphous SiO₂ (a model of SiOCH), with 2.8 Si–CH₃ and 1.4 OH per nm²"], "method": "Plane-wave PAW DFT, on periodic slabs. Learned potentials quenched any glass and proposed the poses and paths, and r²SCAN+rVV10 refined the lowest, so it gives the structures, bond lengths and charges. The other functionals' energies are single points on those structures, with hybrids only where the slab has a gap. A lower pose or path may exist, and only a few sorts of first reaction were searched.", "known_errors": "Such calculations failed our test of whether they predict a measured selectivity. A kinetic rule, which we fixed beforehand, turned their energies into a call of growth on one surface, on the other, or with no selectivity. It was right for 22 of 50 published cases (44%), where always saying “no selectivity” is right for 25. Of the 25 selective cases it got 6 and had 3 backwards, and it called 9 of the other 25 selective. Where all the functionals agreed it was right for 19 of 38. On 24 further cases it got 11, as does that same guess. This tests the slabs, the energies and that rule together, and says nothing of any one energy's accuracy. The simpler comparisons of rates that are given here weren't tested themselves, and neither they nor the methods' agreement should be read as a forecast of whether or where a film grows. Each surface is one small, ideal patch, which is taken to stay as it is. A rate is that of the most reactive site that was found, however scarce, so a face with few such sites can seem as reactive as one with many. Steps, grain boundaries, dirt, later reactions, the precursor's decomposition in the gas and the growth of nuclei are left out, so a ratio of first steps' rates isn't a film's selectivity. This method's transition states missed our check against measurements: r²SCAN+rVV10 put 18 of 19, mostly of small molecules on silicon and metals, lower against the gas than experiments do, and was off by 0.38 eV on average (76% of their mean size, or 3.7 decades in a rate at 250 °C), and rev-vdW-DF2 by 0.30 eV (59%). A second check judged r²SCAN+rVV10's mean errors by pass marks that we fixed beforehand. Its measurements are mostly of small molecules, and its desorptions mostly of weakly bound ones, near 200 K. The 55 free-energy barriers to desorption from metals were 22% off, mostly too high, which passes, but is no better than guessing one value for all (rev-vdW-DF2 was 30% off, mostly too low, and misses). Without Au and Ag r²SCAN+rVV10's error is 32%, which would miss. The 31 on bare oxides and graphite were 18% off, which passes (rev-vdW-DF2 was 29% off, and misses). The 20 prefactors of desorption were 1.5 decades off, mostly too high, which only just passes, but is no better than guessing one value for all. The 16 free-energy barriers to a first reaction on metals were 26% off, mostly too low, which misses (rev-vdW-DF2 was 26% off, mostly too low, and misses). The 14 free-energy barriers to a layer's decomposition on metals were 51% off, mostly too high, which misses, and is no better than guessing one value for all (rev-vdW-DF2 was 50% off, and misses). The worst was four times too high, in a perfect layer that left its fragments no free site, and 3 more layers gave no value. The 10 chances that a precursor reacts at a collision were 4.2 decades off, too high in 8, which misses, and is no better than guessing one value for all (rev-vdW-DF2 was 4.0 decades off, too high in 8, and misses). About half of those references are our estimates from the dose that saturates a face, whereas the calculation is for its best site. The 12 chances that H₂ or CH₄ reacts at a collision with a metal were 1.6 decades off, too high in 12, which passes (rev-vdW-DF2 was 1.0 decades off, too high in 10, and passes). The 43 full layers' densities were 27% off, which misses. On metals the outcome was right for 42 of 43 molecules that react on heating, and 18 of 27 that leave whole, which misses. Another 5 of its slowest cases hadn't ended. No rate was checked for a precursor of Mo, Ru or Hf, on a native oxide, or for any precursor on a layer. The SiOCH slab may not be in its lowest form. ", "definitions": "Energies are electronic ones, in eV, with no zero-point term. A binding energy, a top and a reaction energy count from the surface and the molecule apart, and are negative where they lie lower. A reaction's top is its highest saddle, or what stands in for one, and its products may lie higher still. Its barrier is that top above the whole molecule's bound state, as it's given. No barrier was searched between that state and the gas or a path's start, so the desorption barrier is taken as the binding's size. A reaction's values are those of the site where its path was followed, and its product may lie lower at another. A table of the fastest reaction's rates takes each method's own fastest at each temperature. A star marks what is bound to the surface, and ·H a molecule or ligand that has taken up a hydrogen.", "rates": {"about": "Rates are by transition-state theory, from each named method's energies on r²SCAN+rVV10's structures, with a value for each temperature. The spread is the range of the methods' logarithms. rev-vdW-DF2 and optB88-vdW are close kin, so their agreement shows little. Gases are ideal, with their translation, rigid rotation, symmetry number and spin. Calculated vibrations are r²SCAN+rVV10's harmonic ones, of the whole molecule and of the surface's light atoms that it engages. A small imaginary one counts as real, and any under 50 cm⁻¹ is raised to that. Estimated vibrations come from a rule of ours, which turns a gas's rigid motions into soft vibrations and is fitted to calculated ones, so their prefactors are only typical ones. On 919 calculated states, most of them outside that fit, it misses the free energy's thermal part by 12% on average (about 13-fold in a rate at 280 °C), and by far more with bulky ligands, so it's shifted to match a like calculated state where there is one. Every site is taken to cover 0.2 nm², to match the calculated one, to ignore its neighbours and to trap each molecule that strikes it while it's empty. Desorption follows from that by detailed balance. “At once” marks a constant over kT/h, about 10¹³ s⁻¹, where this theory fails and no spread is given. A reaction's rate is how fast an unreacted site is converted for good, if that were its only reaction. A product can fall back until its by-product leaves, or until a further step uses it up, which is assumed to take a second. Only the time that a site spends unreacted is counted, so a rate can exceed that step's. An H atom that splits off an arriving molecule on a metal is assumed not to return. The rate includes the wait for a molecule, so it can't exceed the collisions, and methods that all reach that limit may still differ on the barrier. Tunnelling, other conformers and a weakly bound molecule's free gliding are left out, so the spread isn't the whole error. These are single steps on an ideal face, and not rates of growth.", "celsius": [150, 250, 350], "pressures_Pa": {"precursor": 10, "co-reactant": 100}}, "surfaces": {"O-covered Ru": {"is": "Ru(0001), with a quarter layer of O in hcp hollows (2×2)", "work_function_eV": {"r²SCAN+rVV10": 5.29}}, "SiOCH": {"is": "methylated amorphous SiO₂ (a model of SiOCH), with 2.8 Si–CH₃ and 1.4 OH per nm²", "note": "This is one patch of 1.5 nm² of one glass, whose sites differ from each other and from other patches'. It has strained small rings, and hollows about 5 Å deep. Its methyls are all on top, where a real low-k film also has them inside, and often pores.", "slab's_band_edges_from_the_vacuum_eV": {"r²SCAN+rVV10": {"highest_filled": -7.73, "lowest_empty": -1.43}, "HSE06-D3(BJ)": {"highest_filled": -8.57, "lowest_empty": -1.24}}}}, "precursor_on_the_clean_surfaces": {"O-covered Ru": {"cell": "1.01 nm², 68 atoms before the gas, 3×3 k-points and 540 eV", "doubts": ["Some of these results are doubtful; see the notes after them."], "whole_molecule": {"held_by": "1 bond between its C and the face's Ru", "shortest_distances_Å": {"its C to the face's Ru": 2.44}, "bader_charge_of_the_bound_molecule_e": 0.11, "binding_energy_eV": {"r²SCAN+rVV10": -1.51, "rev-vdW-DF2": -1.2, "optB88-vdW": -1.4, "spread": "0.31 eV (21%)"}, "vibrations": "calculated"}, "fastest_reaction_by_r²SCAN+rVV10_at_250_C": {"equation": "Ru(EtCp)₂ → C₁₄H₁₇Ru* + H*, by C–H scission, on the face's metal atoms", "doubts": ["Some of these results are doubtful; see the notes after them."], "sort": "scission of one of its C–H bonds on the face's metal atoms", "lengths_at_its_top_Å": {"C–H, parting": 1.66}, "bader_charge_of_the_gas's_atoms_at_its_end_e": -0.33, "top_eV": {"r²SCAN+rVV10": -1.1, "rev-vdW-DF2": -0.81, "optB88-vdW": -0.94, "spread": "0.29 eV (26%)"}, "reaction_energy_eV": {"r²SCAN+rVV10": -1.49, "rev-vdW-DF2": -1.12, "optB88-vdW": -1.24, "spread": "0.37 eV (25%)"}, "vibrations": "calculated", "log10_prefactor_per_second_at_250_C": 13.7, "notes_on_the_results": {"doubts": ["By r²SCAN+rVV10 at 250 °C its H could return within a second, so its rate holds only if that H is carried off.", "Its reaction energy is that of a lower form of the product, to which no way was calculated."]}}, "log10_rate_of_the_fastest_reaction_per_site_per_second": {"r²SCAN+rVV10": [4.2, 4.1, 4.1], "rev-vdW-DF2": [4.2, 4.1, 4.1], "optB88-vdW": [4.2, 4.1, 4.1], "spread": [0.0, 0.0, 0.0]}, "other_reactions": [{"equation": "Ru(EtCp)₂ → C₁₄H₁₇Ru* + H*, by C–H scission, with the H going to the face's O", "doubts": ["Some of these results are doubtful; see the notes after them."], "r²SCAN+rVV10": {"top_eV": -0.81, "reaction_energy_eV": -1.55}, "notes_on_the_results": {"doubts": ["At 250 °C its product mostly falls back.", "A stretch of its way has no located saddle, and a higher one may lie there.", "One of its bonds parts where no saddle was located, so its saddle is that of another stage.", "Its reaction energy is that of a lower form of the product, to which no way was calculated."]}}, {"equation": "Ru(EtCp)₂ → Ru(EtCp)* + EtCp*", "doubts": ["Some of these results are doubtful; see the notes after them."], "r²SCAN+rVV10": {"top_eV": -0.49, "reaction_energy_eV": -1.89}, "notes_on_the_results": {"doubts": ["Its top is a saddle that a separate search of ours found, and wasn't converged again here.", "Its reaction energy is that of a lower form of the product, to which no way was calculated."]}}], "notes_on_the_results": {"doubts": ["The bound molecule comes within 2.4 Å of its periodic image, so its energy includes that contact."]}}, "SiOCH": {"cell": "1.45 nm², 109 atoms before the gas, 1×1 k-points and 540 eV", "whole_molecule": {"held_by": "no bond or hydrogen bond, going by distances", "shortest_distances_Å": {"its C to the face's H": 2.1}, "bader_charge_of_the_bound_molecule_e": 0.03, "binding_energy_eV": {"r²SCAN+rVV10": -0.84, "rev-vdW-DF2": -0.77, "optB88-vdW": -1.1, "HSE06-D3(BJ)": -0.97, "ωB97M-V": -0.9, "spread": "0.33 eV (39%)"}, "vibrations": "calculated", "desorption": {"log10_prefactor_per_second_at_250_C": 17.3, "log10_rate_constant_per_second": {"r²SCAN+rVV10": [8.6, 10.3, 11.4], "rev-vdW-DF2": [9.3, 10.9, 11.9], "optB88-vdW": [5.5, 7.8, 9.3], "HSE06-D3(BJ)": [7.0, 9.0, 10.3], "ωB97M-V": [7.8, 9.6, 10.8], "spread": [3.8, 3.1, 2.6]}}}, "fastest_reaction_by_r²SCAN+rVV10_at_250_C": {"equation": "O–H* + Ru(EtCp)₂ → O–Ru(EtCp)* + EtCpH", "doubts": ["Some of these results are doubtful; see the notes after them."], "sort": "exchange of its EtCp with the face's O–H", "lengths_at_its_top_Å": {"O–H, parting": 1.24, "H–C, forming": 1.35, "Ru–O, forming": 2.17}, "top_eV": {"r²SCAN+rVV10": 1.18, "rev-vdW-DF2": 1.2, "optB88-vdW": 0.81, "HSE06-D3(BJ)": 1.24, "ωB97M-V": 1.44, "spread": "0.63 eV (53%)"}, "reaction_energy_with_the_by_product_in_the_gas_eV": {"r²SCAN+rVV10": 1.98, "rev-vdW-DF2": 1.89, "optB88-vdW": 1.57, "HSE06-D3(BJ)": 1.96, "ωB97M-V": 2.02, "spread": "0.45 eV (23%)"}, "desorption_barrier_of_the_by_product_eV": {"r²SCAN+rVV10": 1.73, "rev-vdW-DF2": 1.62, "optB88-vdW": 1.71, "HSE06-D3(BJ)": 1.57, "ωB97M-V": 1.57, "spread": "0.16 eV (9%)"}, "vibrations": "calculated", "log10_prefactor_per_second_at_250_C": 12.2, "notes_on_the_results": {"doubts": ["A stretch of its way has no located saddle, and a higher one may lie there."]}}, "log10_rate_of_the_fastest_reaction_per_site_per_second": {"r²SCAN+rVV10": [-18.6, -14.5, -11.5], "rev-vdW-DF2": [-17.8, -13.6, -10.9], "optB88-vdW": [-13.9, -10.6, -8.3], "HSE06-D3(BJ)": [-18.7, -14.3, -11.4], "ωB97M-V": [-19.5, -15.1, -12.5], "spread": [5.6, 4.5, 4.2]}}}, "co_reactant_on_the_clean_surface": {"O-covered Ru": {"cell": "1.01 nm², 68 atoms before the gas, 3×3 k-points and 540 eV", "whole_molecule": {"held_by": "2 bonds between its H and the face's Ru", "shortest_distances_Å": {"its H to the face's Ru": 1.75}, "its_most_stretched_bond": "H–H, by 18%", "bader_charge_of_the_bound_molecule_e": -0.02, "binding_energy_eV": {"r²SCAN+rVV10": -0.7, "rev-vdW-DF2": -0.54, "optB88-vdW": -0.46, "spread": "0.24 eV (34%)"}, "vibrations": "calculated", "desorption": {"log10_prefactor_per_second_at_250_C": 14.8, "log10_rate_constant_per_second": {"r²SCAN+rVV10": [7.3, 8.7, 9.7], "rev-vdW-DF2": [9.2, 10.3, 11.0], "optB88-vdW": [10.1, 11.0, 11.6], "spread": [2.8, 2.3, 1.9]}}}, "fastest_reaction_by_r²SCAN+rVV10_at_250_C": {"equation": "H₂ → H* + H*, on the face's metal atoms", "doubts": ["Some of these results are doubtful; see the notes after them."], "sort": "scission of its H–H bond on the face's metal atoms", "lengths_at_its_top_Å": {"H–H, parting": 1.23}, "bader_charge_of_the_gas's_atoms_at_its_end_e": -0.46, "barrier_eV": {"r²SCAN+rVV10": 0.09, "rev-vdW-DF2": 0.1, "optB88-vdW": 0.14, "spread": "0.05 eV"}, "top_eV": {"r²SCAN+rVV10": -0.61, "rev-vdW-DF2": -0.44, "optB88-vdW": -0.32, "spread": "0.29 eV (48%)"}, "reaction_energy_eV": {"r²SCAN+rVV10": -0.86, "rev-vdW-DF2": -0.68, "optB88-vdW": -0.55, "spread": "0.31 eV (36%)"}, "vibrations": "calculated", "log10_prefactor_per_second_at_250_C": 12.9, "notes_on_the_results": {"doubts": ["By r²SCAN+rVV10 at 250 °C its H could return within a second, so its rate holds only if that H is carried off.", "Its reaction energy is that of a lower form of the product, to which no way was calculated."]}}, "log10_rate_of_the_fastest_reaction_per_site_per_second": {"r²SCAN+rVV10": [6.3, 6.2, 6.2], "rev-vdW-DF2": [6.3, 6.2, 6.2], "optB88-vdW": [6.2, 6.2, 6.1], "spread": [0.1, 0.0, 0.1]}, "other_reactions": [{"equation": "H₂ → H* + H*, with one H going to the face's O", "doubts": ["Some of these results are doubtful; see the notes after them."], "r²SCAN+rVV10": {"top_eV": 0.56, "reaction_energy_eV": -0.44}, "notes_on_the_results": {"doubts": ["At 250 °C its product mostly falls back.", "Its reaction energy is that of a lower form of the product, to which no way was calculated."]}}]}}, "co_reactant_on_what_the_precursor_leaves_at_250_C": {"SiOCH": {"the_fragment": "It's the product of O–H* + Ru(EtCp)₂ → O–Ru(EtCp)* + EtCpH. The fragment is taken as given. By r²SCAN+rVV10 at 250 °C and 10 Pa it forms at 10^-14.5 s⁻¹ for each site. That first reaction has doubts of its own. An atom that is called the face's may be the fragment's.", "cell": "1.45 nm², 125 atoms before the gas, 1×1 k-points and 540 eV", "whole_molecule": {"held_by": "2 bonds between its H and the face's Ru", "shortest_distances_Å": {"its H to the face's Ru": 1.72}, "its_most_stretched_bond": "H–H, by 15%", "bader_charge_of_the_bound_molecule_e": -0.03, "binding_energy_eV": {"r²SCAN+rVV10": -0.53, "rev-vdW-DF2": -0.43, "optB88-vdW": -0.41, "HSE06-D3(BJ)": -0.53, "ωB97M-V": -0.49, "spread": "0.12 eV (23%)"}, "vibrations": "calculated", "desorption": {"log10_prefactor_per_second_at_250_C": 15.3, "log10_rate_constant_per_second": {"r²SCAN+rVV10": [10.1, 11.1, 11.8], "rev-vdW-DF2": [11.3, 12.1, 12.6], "optB88-vdW": [11.5, 12.2, 12.7], "HSE06-D3(BJ)": [10.1, 11.1, 11.8], "ωB97M-V": [10.6, 11.5, 12.1], "spread": [1.4, 1.1, 0.9]}}}, "fastest_reaction_by_r²SCAN+rVV10_at_250_C": {"equation": "Ru(EtCp)* + H₂ → RuH* + EtCpH", "doubts": ["Some of these results are doubtful; see the notes after them."], "sort": "transfer of its hydrogen to the fragment's EtCp", "lengths_at_its_top_Å": {"H–H, parting": 2.02, "H–C, forming": 1.5, "Ru–H, forming": 1.54}, "reaction_energy_with_the_by_product_in_the_gas_eV": {"r²SCAN+rVV10": 3.14, "rev-vdW-DF2": 3.48, "optB88-vdW": 3.49, "HSE06-D3(BJ)": 3.05, "ωB97M-V": 3.08, "spread": "0.44 eV (14%)"}, "the_same_with_the_product_settled_to_a_lower_form_which_the_rates_do_not_use_eV": {"r²SCAN+rVV10": 3.03, "rev-vdW-DF2": 3.35, "optB88-vdW": 3.36, "HSE06-D3(BJ)": 2.93, "ωB97M-V": 2.91, "spread": "0.45 eV (15%)"}, "desorption_barrier_of_the_by_product_eV": {"r²SCAN+rVV10": 3.23, "rev-vdW-DF2": 3.51, "optB88-vdW": 3.51, "HSE06-D3(BJ)": 3.06, "ωB97M-V": 2.91, "spread": "0.60 eV (19%)"}, "vibrations": "calculated", "log10_prefactor_per_second_at_250_C": 13.3, "notes_on_the_results": {"doubts": ["By r²SCAN+rVV10 at 250 °C its product mostly falls back, so its rate rests on the assumed further step, and would be higher if that is quicker.", "Another proposed path, which might be lower, came to nothing in DFT.", "The total spin changes on its way, and that crossing wasn't calculated."]}}, "other_reactions": [{"equation": "Ru(EtCp)* + H₂ → RuH(EtCp)* + H*, with that H on an atom that held the fragment", "doubts": ["Some of these results are doubtful; see the notes after them."], "r²SCAN+rVV10": {"reaction_energy_eV": 0.22}, "notes_on_the_results": {"doubts": ["At 250 °C its product mostly falls back.", "Its reaction energy is that of a lower form of the product, to which no way was calculated."]}}]}}, "comparison": {"about": "These are calculated steps on ideal slabs, and no forecast of whether or where a film grows, even where the methods agree. A rule that we built on such steps called 22 of 50 published cases of selective deposition rightly (44%), where always saying “no selectivity” gets 25. What follows comes from the same states as the rates above. The precursor's uptake is how often an empty site gains it for at least a second. Where the bound molecule stays that long, every collision is assumed to count, less any that a calculated saddle before that state turns back. Otherwise it's the collisions times the chance of its likeliest reaction that leaves its central atom there. It has a range where a product can fall back or carry that atom off, or where the whole molecule, if it ignored its neighbours, would fill most sites but leaves within a second, as the further step that uses that state up takes a second or no time. Where r²SCAN+rVV10 has a by-product leave within that second, its calculated exit is the further step, and gives no range.", "log10_of_the_precursor's_uptake_on_O-covered Ru_over_that_on_SiOCH": {"r²SCAN+rVV10": ["18.8 to 22.8", 18.6, 15.6], "rev-vdW-DF2": ["19.1 to 22.0", 17.8, 15.0], "optB88-vdW": ["14.4 to 18.1", 14.7, 12.4], "spread": [4.7, 3.9, 3.2]}, "at_250_C": "By r²SCAN+rVV10, on O-covered Ru the precursor is taken up by reacting (Ru(EtCp)₂ → C₁₄H₁₇Ru* + H*, by C–H scission, on the face's metal atoms), at about 10^4 s⁻¹. On O-covered Ru that holds only if the H that it loses doesn't return. On SiOCH the precursor is taken up by reacting (O–H* + Ru(EtCp)₂ → O–Ru(EtCp)* + EtCpH), at under 10^-10 s⁻¹. On SiOCH part of that reaction's way has no calculated top, so the rate may be too high. Its calculated uptake is at least tenfold faster on O-covered Ru by all 3 methods."}, "run_times": {"about": "Measured hours of all the calculations that this pair draws on, most of which other records share. A card is a GPU.", "programs": ["dft", "dft", "PET-MAD-S 1.6.0", "dft-python", "simple-dftd3 1.7"], "r²SCAN+rVV10": {"core_hours": 1207.98, "card_hours": 0.04}, "rev-vdW-DF2": {"core_hours": 83.5}, "optB88-vdW": {"core_hours": 71.53}, "HSE06-D3(BJ)": {"core_hours": 10.07, "card_hours": 0.12}, "ωB97M-V": {"core_hours": 32.08, "card_hours": 0.28}, "searches, and other runs": {"core_hours": 231.26, "card_hours": 0.11}}}